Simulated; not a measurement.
{"formula": "Ir2SnP", "space_group": "P2_1/c", "property": "electric field gradients and quadrupole couplings", "method": {"name": "r²SCAN", "program": "dft", "known_error": "These runs use's own PAW data, which differ from the ground state's."}, "notes": ["The gradients are for atoms at rest. Vzz is the tensor's principal value of largest size. A coupling is the size of eQVzz/h, for the isotope's tabulated quadrupole moment Q (Stone, IAEA, INDC(NDS)-0833, 2021). A site's number counts its element's sites in the structure's order.", "Spin–orbit coupling is left out, which can move the gradients at and beside Ir and Sn. In our tests it moved some heavy elements' by next to nothing, and Bi's in Bi₂Se₃ by over half."], "caution": "Some of these results are doubtful; see the notes after them.", "structure": {"cell": {"a": 7.339, "b": 6.603, "c": 5.58, "beta": 91.08}, "sites": [["Ir", "4e", 0.0888, 0.1882, 0.5574], ["Ir", "4e", 0.3282, 0.7216, -0.0054], ["Sn", "4e", 0.3778, 0.1009, 0.2123], ["P", "4e", 0.1179, 0.5931, 0.2827]], "relaxed_in": "r²SCAN", "starting_structure": "a guess, made by putting other elements into another crystal's structure, and relaxing or resizing it with learned potentials"}, "values": {"sites": {"Ir1": {"Vzz_1e21_V_per_m2": -6.94, "asymmetry": 0.64, "Vzz_axis": "at 54° to its shortest bond (to P)", "isotope": "191Ir", "quadrupole_coupling_size_MHz": 137, "highest_NQR_line_MHz": 72.9}, "Ir2": {"Vzz_1e21_V_per_m2": -13.0, "asymmetry": 0.34, "Vzz_axis": "at 66° to its shortest bond (to P)", "isotope": "191Ir", "quadrupole_coupling_size_MHz": 256, "highest_NQR_line_MHz": 130}, "Sn": {"Vzz_1e21_V_per_m2": 17.1, "asymmetry": 0.14}, "P": {"Vzz_1e21_V_per_m2": -5.99, "asymmetry": 0.82}}}, "ground_state": {"method": "r²SCAN", "program": "dft", "energy_above_hull_meV_per_atom": 2, "magnetic_order": "none"}, "notes_on_the_results": {"notes": ["By Löwdin's projections in the DFT code, Ir1's d orbitals hold 8.10 electrons, and dxy + dx²−y² − (dxz + dyz)/2 − dz² is −0.03, with z along the axis of Vzz; Ir2's d orbitals hold 8.15 electrons, and dxy + dx²−y² − (dxz + dyz)/2 − dz² is +0.10, with z along the axis of Vzz. These counts move charge from anions to cations, so they compare only between sites with like neighbours, and to about 0.03 electron. A positive imbalance makes Vzz more positive, but uneven p orbitals, which aren't counted, often outweigh it.", "The gradient at Ir1 and Ir2 is less sure than the known error says.", "At Sn and P, a coarser mesh of k-points may change the gradient by up to a quarter, or by 0.04 × 10²¹ V/m² where it is small.", "Where the asymmetry is near 1, Vzz's sign and axis say little.", "The remaining notes are on the crystal's structure and ground state.", "The crystal's relaxation moved far from the starting structure.", "The ground state's bands, in r²SCAN, touch or overlap only slightly, and that functional can close a real gap."]}, "run_times": {"this_property": ["r²SCAN single point with electric field gradients (16 atoms, 672 k-points): 57 s on 16 vCPUs (Intel Xeon).", "r²SCAN single point with electric field gradients on a coarser k-mesh as a check (16 atoms, 336 k-points): 90 s on 4 vCPUs (Intel Xeon).", "r²SCAN single point (16 atoms, 336 k-points): 31 s on 16 vCPUs (Intel Xeon).", "Together these used 29 vCPU-minutes."]}}